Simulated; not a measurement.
{"formula": "Mg2Pd6H", "space_group": "Fm-3m", "property": "optical response and colour of a metal", "method": {"name": "r²SCAN", "program": "dft", "known_error": "In our tests on 21 metals, its reflectance near 633 nm missed the measured one by 4 percentage points in the median, but by 19 to 28 in copper, TiN and AuAl₂, and in an earlier test by 38 in VN."}, "notes": ["The spectrum is that of independent particles, without local fields or spin–orbit coupling. The free electrons' damping isn't calculated, but taken as 0.1 eV. The transitions between bands are smeared by 0.1 eV, and their lifetimes, which would smooth peaks and dips, are left out.", "A reflectance is a flat surface's at normal incidence, and the colour is that of its mirror reflection in daylight. They and ε are means over polarisations. The film is free-standing and has that mean ε, and the sunlight is AM1.5G. The sphere is far smaller than the wavelength, and a value for a range is a mean over photon energy. The dip is the lowest clear local minimum from 390 to 750 nm, and its place is only rough.", "The lowest plasmon is taken as the first energy at which ε₁ rises through zero with an ε₂ under 2, or under 5 if that zero is sharp."], "values": {"unscreened_plasma_energy_of_free_electrons_eV": 5.35, "lowest_plasmon_eV": null, "interband_onset_eV": null, "reflectance_percent": {"450 nm": 57, "550 nm": 53, "633 nm": 50, "650 nm": 51}, "permittivity_at_633_nm": {"ε1": -0.72, "ε2": 15}, "dip_in_reflectance": {"wavelength_nm": 610, "reflectance_percent": 50}, "interband_ε2": {"0.5 eV": 31, "0.75 eV": 23, "1 eV": 35, "1.25 eV": 21, "1.5 eV": 15, "2 eV": 15, "3 eV": 11, "5 eV": 3.8}, "plasmonic_quality_−ε1/ε2_at_633_nm": 0.05, "colour_CIELAB": {"L*": 78, "a*": -1, "b*": -4, "C*": 5}, "sunlight_absorbed_by_an_opaque_piece_percent": 38, "daylight_through_a_10_nm_film_percent": 26, "absorption_of_a_small_sphere_in_water_um2_per_um3": {"400 to 700 nm": 17, "700 to 1350 nm": 6.7}, "mean_interband_ε2_from_800_to_2500_nm": 25}, "structure": {"cell": {"a": 7.919}, "sites": [["Mg", "8c", 0.25, 0.25, 0.25], ["Pd", "24e", 0.2519, 0, 0], ["H", "4a", 0, 0, 0]], "relaxed_in": "r²SCAN", "starting_structure": "a calculated one from the Alexandria database"}, "ground_state": {"method": "r²SCAN", "program": "dft", "energy_above_hull_meV_per_atom": 5, "magnetic_order": "none"}, "notes_on_the_results": {"notes": ["The mean ε₁ first rises through zero at 2.06 eV, but with an ε₂ of 16 that is too damped to count as a plasmon. The mean ε has no plasmon up to 24 eV.", "Up to 8 eV, the mean ε₂ of the transitions between bands has a local peak of 35 at 1.0 eV. It is already over 1 at 0.3 eV, the lowest energy that is looked at, so no onset is given.", "The absorption of a small sphere of it in water has no strong, clear peak between 0.5 and 5 eV, but rises to 119 μm² per μm³ by 5 eV. The sphere's plasmon needs ε₁ near −3.5 and a small ε₂."]}, "run_times": {"this_property": ["r²SCAN single point with independent-particle optics (9 atoms, 8×8×8 k-mesh, 135 bands, k·p interpolation between the k-points): 56 s on 4 vCPUs (Intel Xeon)."]}}